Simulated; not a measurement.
{"formula": "Cs4HTeBr", "space_group": "I4mm", "property": "relaxed structure and formation energy", "method": {"name": "r²SCAN+rVV10", "program": "dft"}, "notes": ["A learned potential took the relaxation's first steps, and DFT finished it. No distortion of lower symmetry was looked for, except any that an order of spins or orbitals brings, so the crystal may be unstable against one.", "The values with spin–orbit coupling rest on a further run, with no atom moved. All the others leave it out.", "The hull is built from a list of measured and predicted phases of these elements, in the same method. Most of those were relaxed by a learned potential and then loosely by DFT, which in a few left the potential's cell as it was.", "A label such as Cs1 counts that element's sites, in the structure's order.", "Our list of phases has no other structure of this formula, so none was compared.", "The gap in r²SCAN+rVV10 is typically 20 to 30% too narrow, by our tests.", "With spin–orbit coupling a gap in r²SCAN+rVV10 is usually too narrow, so it needn't be nearer the real one than the gap without."], "structure": {"cell": {"a": 5.596, "c": 19.62}, "sites": [["Cs", "2a", 0, 0, 0], ["Cs", "2a", 0, 0, 0.3522], ["Cs", "4b", 0, 0.5, 0.1719], ["H", "2a", 0, 0, 0.2035], ["Te", "2a", 0, 0, 0.5404], ["Br", "2a", 0, 0, 0.8108]], "relaxed_in": "r²SCAN+rVV10", "before_relaxation": {"source": "a calculated one from the Alexandria database", "space_group": "I4mm", "cell": {"a": 5.731, "c": 20.018}, "sites": [["Cs", "2a", 0, 0, 0], ["Cs", "2a", 0, 0, 0.3557], ["Cs", "4b", 0, 0.5, 0.1727], ["H", "2a", 0, 0, 0.2064], ["Te", "2a", 0, 0, 0.5431], ["Br", "2a", 0, 0, 0.815]]}}, "values": {"formation_energy_eV_per_atom": -1.179, "energy_above_hull_meV_per_atom": 59, "cohesive_energy_eV_per_atom": 2.53, "band_gap_eV": 2.3, "gap_is_direct": true, "least_direct_gap_eV": 2.3, "density_g_per_cm3": 4.0, "volume_Å3_per_atom": 43.88, "magnetic_order": "none", "formation_energy_with_spin_orbit_eV_per_atom": -1.177, "band_gap_with_spin_orbit_eV": 2.09, "least_direct_gap_with_spin_orbit_eV": 2.09, "dimensions_of_bonding": 3, "is_polar": true, "nearest_neighbours_Å": {"Cs–H": 2.87, "Cs–Te": 3.69, "Cs–Br": 3.71}, "neighbours": {"Cs1": "1 Br at 3.71 Å and 4 Te at 4.04 Å [CsBrTe₄ square pyramid]", "Cs2": "1 H at 2.92 Å, 1 Te at 3.69 Å and 4 Br at 4.04 Å [CsHTeBr₄ octahedron, angles 78 to 102°]", "Cs3": "2 H at 2.87 Å (155° apart), 2 Te at 3.81 Å and 2 Br at 3.91 Å [CsH₂Te₂Br₂ octahedron, angles 81 to 98°]", "H": "5 Cs (4 at 2.87 and 1 at 2.92 Å)", "Te": "9 Cs (1 at 3.69, 4 at 3.81 and 4 at 4.04 Å)", "Br": "9 Cs (1 at 3.71, 4 at 3.91 and 4 at 4.04 Å)"}, "shortest_distances_of_other_pairs_Å": {"Cs–Cs": 3.96}, "lowest_mixture_of_other_formulas": [{"formula": "Cs3HTe", "space_group": "P6_3/mmc", "share_of_atoms": 0.714, "formation_energy_eV_per_atom": -0.909, "structure_is_from": "Alexandria"}, {"formula": "CsBr", "space_group": "Pm-3m", "share_of_atoms": 0.286, "formation_energy_eV_per_atom": -2.06, "structure_is_from": "the Materials Project"}], "energy_above_that_mixture_meV_per_atom": 59}, "notes_on_the_results": {"notes": ["The formation energy is relative to bcc Cs, H₂ molecules, trigonal Te and solid Br₂.", "No moments survive from a start with parallel spins.", "The band gap is direct, at Γ."], "on_the_method": {"known_error": "On compounds with a large volume per atom in our tests, it missed measured formation enthalpies by 0.06 eV per atom and volumes by 1.7% on average. Its competing phases and elements may have used any of our builds. Put on one zero, their energies agreed within 0.13 meV per atom in nine of ten, but about one magnetic run in fifty ended in another state."}}, "run_times": {"relaxation_and_ground_state": ["The learned potential PET-MAD, first guess at the structure, which DFT may not use (7 atoms): 9 s on 4 vCPUs (AMD EPYC).", "r²SCAN+rVV10 single point, 2 runs (7 atoms): 7 s (25 k-points) and 23 s (32 k-points, spin-polarised) on 4 vCPUs (Intel Xeon).", "r²SCAN+rVV10 relaxation (7 atoms, 32 k-points, 6 steps): 18 s on 4 vCPUs (Intel Xeon).", "r²SCAN+rVV10 relaxation (7 atoms, 147 k-points, 2 steps): 12 s on 16 vCPUs (Intel Xeon).", "r²SCAN+rVV10 single point with band energies, 2 runs (7 atoms, 32 k-points): 11 s (bands at 13 k-points) and 23 s (bands at 49 k-points) on 4 vCPUs (Intel Xeon).", "r²SCAN+rVV10+SOC single point with band energies (7 atoms, 25 k-points, bands at 7 k-points): 20 s on 4 vCPUs (Intel Xeon).", "r²SCAN+rVV10+SOC single point with band energies (7 atoms, 25 k-points, with a search for the band edges over many further k-points): 5 s on 16 vCPUs (AMD EPYC).", "Together these used 12 vCPU-minutes."]}}